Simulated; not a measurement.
{"formula": "RaPtTeO6", "space_group": "P312", "property": "spin–orbit splittings at the band edges", "method": {"name": "r²SCAN with spin–orbit coupling", "program": "dft", "known_error": "In our tests on 11 semiconductors with no atom heavier than tellurium, r²SCAN's split-off energies were typically 5% under the measured ones (in Carrier and Wei, arXiv:cond-mat/0403409), while its gaps are usually too narrow, and its spin splittings have had only one test against measurement (Sakano et al., arXiv:1205.3005)."}, "notes": ["The bands, and so the gap, were made self-consistent with spin–orbit coupling, with no atom moved.", "Coordinates of k are in the reciprocal axes of the conventional cell.", "The remaining notes are on the crystal's structure and ground state.", "Nearly all the compounds of Ra from which the hull is built are copies of like elements' compounds, so a missing competing phase is likelier than usual.", "In our tests on compounds of Rh, Ir, Pd, Pt or Au with oxygen or a halogen, the gap in r²SCAN was typically 30 to 50% narrower than HSE06's, which may itself be too wide.", "With spin–orbit coupling a gap in r²SCAN is usually too narrow, so it needn't be nearer the real one than the gap without."], "values": {"r²SCAN_gap_without_the_coupling_eV": 2.59, "r²SCAN_gap_with_the_coupling_eV": 2.43, "valence_top_at": "K", "conduction_bottom_at": "near k = (0.33, 0.33, 0.06)", "valence_spin_splitting_meV": 200, "conduction_spin_splitting_meV": 100}, "structure": {"cell": {"a": 5.268, "c": 6.022}, "sites": [["Ra", "1a", 0, 0, 0], ["Pt", "1d", "1/3", "2/3", 0.5], ["Te", "1f", "2/3", "1/3", 0.5], ["O", "6l", 0.379, 0.01, 0.681]], "relaxed_in": "r²SCAN", "starting_structure": "a guess, made by putting other elements into another crystal's structure, with its cell estimated from like compounds, by learned potentials and a fit to DFT's volumes"}, "ground_state": {"method": "r²SCAN", "program": "dft", "energy_above_hull_meV_per_atom": 0, "magnetic_order": "none"}, "notes_on_the_results": {"notes": ["Without the coupling, neither edge is a threefold level that lies clear of the other bands, so no split-off energy is given.", "Spins at the valence edge: the band's two branches lie 201 meV apart, with their spins along [0 0 1]. The edge is a valley away from the k-points at which time reversal makes them meet, so it has no linear coefficient. Of such points the band comes nearest to the edge at M, 86 meV lower, near which its branches part by 2αk, with α of 0.31 eV Å roughly along [0 3 1] and 0.06 across it.", "Spins at the conduction edge: the band's two branches lie 101 meV apart, with their spins along [0 0 1]. The edge is a valley away from the k-points at which time reversal makes them meet, so it has no linear coefficient. Of such points the band comes nearest to the edge at L, 252 meV higher, near which its branches part by 2αk, with α of 0.37 eV Å roughly along [0 3 −1] and next to nothing across it."]}, "run_times": {"this_property": ["r²SCAN+SOC single point with band energies (9 atoms, 81 k-points, with a search for the band edges over many further k-points): 95 s on 16 vCPUs (Intel Xeon)."]}}